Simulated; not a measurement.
{"formula": "Ba8Bi6O21", "space_group": "P-1", "property": "electric field gradients and quadrupole couplings", "method": {"name": "r²SCAN", "program": "dft", "known_error": "In our tests on 74 crystals, 83 quadrupole couplings of various elements lay typically 10% from the measured ones, and within 25% four times in five, though small ones can be far off."}, "notes": ["The gradients are for atoms at rest. Vzz is the tensor's principal value of largest size. A coupling is the size of eQVzz/h, for the isotope's tabulated quadrupole moment Q (Stone, IAEA, INDC(NDS)-0833, 2021, and for Bi arXiv:2503.19488). A site's number counts its element's sites in the structure's order. The gradients are calculated with harder PAW data than usual, which can change the gradients at elements other than Bi by about a tenth.", "Spin–orbit coupling is left out, which can move the gradients at and beside Bi. In our tests it moved some heavy elements' by next to nothing, and Bi's in Bi₂Se₃ by over half."], "caution": "Some of these results are doubtful; see the notes after them.", "structure": {"cell": {"a": 8.786, "b": 10.733, "c": 13.78, "alpha": 97.61, "beta": 90.23, "gamma": 113.46}, "sites": [["Ba", "2i", 0.0429, 0.5684, 0.3618], ["Ba", "2i", 0.1, 0.71, 0.0708], ["Ba", "2i", 0.1748, 0.8571, 0.7904], ["Ba", "2i", 0.2314, -0.011, 0.5026], ["Ba", "2i", 0.329, 0.1493, 0.2082], ["Ba", "2i", 0.394, 0.2855, 0.9303], ["Ba", "2i", 0.4315, 0.8635, 0.2924], ["Ba", "2i", 0.4675, 0.4312, 0.6433], ["Bi", "1a", 0, 0, 0], ["Bi", "1d", 0.5, 0, 0], ["Bi", "2i", 0.0723, 0.1443, 0.7159], ["Bi", "2i", 0.151, 0.2846, 0.4275], ["Bi", "2i", 0.212, 0.4247, 0.1427], ["Bi", "2i", 0.2835, 0.5693, 0.8565], ["Bi", "2i", 0.3562, 0.7088, 0.5786], ["O", "2i", -0.0337, 0.945, 0.6268], ["O", "2i", 0.0269, 0.9451, 0.1532], ["O", "2i", 0.0295, 0.5676, 0.8737], ["O", "2i", 0.114, 0.7108, 0.5579], ["O", "2i", 0.1788, 0.3426, 0.8089], ["O", "2i", 0.1094, 0.2252, 0.0547], ["O", "2i", 0.1403, 0.3249, 0.2689], ["O", "2i", 0.169, 0.2274, 0.5824], ["O", "2i", 0.1371, 0.8275, 0.3156], ["O", "2i", 0.265, 1.0199, 0.9765], ["O", "2i", 0.3069, 0.6106, 0.2312], ["O", "2i", 0.2722, 0.587, 0.6988], ["O", "2i", 0.2784, 0.5189, 0.0115], ["O", "2i", 0.2674, 0.5171, 0.4831], ["O", "2i", 0.285, 0.1199, 0.7449], ["O", "2i", 0.4104, 0.3071, 0.3988], ["O", "2i", 0.4313, 0.8791, 0.683], ["O", "2i", 0.4085, 0.9028, 0.1176], ["O", "2i", 0.3976, 0.7997, 0.9089], ["O", "2i", 0.4473, 0.822, 0.4666], ["O", "2i", 0.4521, 0.4125, 0.1485]], "relaxed_in": "r²SCAN", "starting_structure": "a calculated one from the Materials Project"}, "values": {"sites": {"Ba1": {"Vzz_1e21_V_per_m2": 5.38, "asymmetry": 0.81, "isotope": "137Ba", "quadrupole_coupling_size_MHz": 30.7, "highest_NQR_line_MHz": 16.9}, "Ba2": {"Vzz_1e21_V_per_m2": 7.79, "asymmetry": 0.39, "isotope": "137Ba", "quadrupole_coupling_size_MHz": 44.5, "highest_NQR_line_MHz": 22.8}, "Ba3": {"Vzz_1e21_V_per_m2": -7.44, "asymmetry": 0.21, "isotope": "137Ba", "quadrupole_coupling_size_MHz": 42.5, "highest_NQR_line_MHz": 21.4}, "Ba4": {"Vzz_1e21_V_per_m2": 8.82, "asymmetry": 0.14, "isotope": "137Ba", "quadrupole_coupling_size_MHz": 50.3, "highest_NQR_line_MHz": 25.3}, "Ba5": {"Vzz_1e21_V_per_m2": -8.61, "asymmetry": 0.92, "isotope": "137Ba", "quadrupole_coupling_size_MHz": 49.1, "highest_NQR_line_MHz": 27.8}, "Ba6": {"Vzz_1e21_V_per_m2": 5.72, "asymmetry": 0.99, "isotope": "137Ba", "quadrupole_coupling_size_MHz": 32.6, "highest_NQR_line_MHz": 18.8}, "Ba7": {"Vzz_1e21_V_per_m2": -8.23, "asymmetry": 0.26, "isotope": "137Ba", "quadrupole_coupling_size_MHz": 47.0, "highest_NQR_line_MHz": 23.7}, "Ba8": {"Vzz_1e21_V_per_m2": -7.74, "asymmetry": 0.85, "isotope": "137Ba", "quadrupole_coupling_size_MHz": 44.2, "highest_NQR_line_MHz": 24.6}, "Bi1": {"Vzz_1e21_V_per_m2": -3.3, "asymmetry": 0.8, "Vzz_axis": "at 18° to its shortest bond (to O)", "isotope": "209Bi", "quadrupole_coupling_size_MHz": 33.7, "highest_NQR_line_MHz": 5.31}, "Bi2": {"Vzz_1e21_V_per_m2": -43.4, "asymmetry": 0.06, "Vzz_axis": "towards a neighbouring O", "isotope": "209Bi", "quadrupole_coupling_size_MHz": 443, "highest_NQR_line_MHz": 73.8}, "Bi3": {"Vzz_1e21_V_per_m2": -40.5, "asymmetry": 0.14, "Vzz_axis": "towards a neighbouring O", "isotope": "209Bi", "quadrupole_coupling_size_MHz": 413, "highest_NQR_line_MHz": 68.8}, "Bi4": {"Vzz_1e21_V_per_m2": -3.3, "asymmetry": 0.59, "Vzz_axis": "at 20° to its shortest bond (to O)", "isotope": "209Bi", "quadrupole_coupling_size_MHz": 33.7, "highest_NQR_line_MHz": 5.45}, "Bi5": {"Vzz_1e21_V_per_m2": -19.9, "asymmetry": 0.61, "Vzz_axis": "towards a neighbouring O", "isotope": "209Bi", "quadrupole_coupling_size_MHz": 203, "highest_NQR_line_MHz": 32.8}, "Bi6": {"Vzz_1e21_V_per_m2": -3.99, "asymmetry": 0.91, "Vzz_axis": "towards a neighbouring O", "isotope": "209Bi", "quadrupole_coupling_size_MHz": 40.7, "highest_NQR_line_MHz": 6.31}, "Bi7": {"Vzz_1e21_V_per_m2": 15.9, "asymmetry": 0.73, "Vzz_axis": "towards a neighbouring O", "isotope": "209Bi", "quadrupole_coupling_size_MHz": 162, "highest_NQR_line_MHz": 25.8}, "O1": {"Vzz_1e21_V_per_m2": 10.5, "asymmetry": 0.03, "isotope": "17O", "quadrupole_coupling_size_MHz": 6.52, "highest_NQR_line_MHz": 1.95}, "O2": {"Vzz_1e21_V_per_m2": 11.3, "asymmetry": 0.08, "isotope": "17O", "quadrupole_coupling_size_MHz": 7.01, "highest_NQR_line_MHz": 2.1}, "O3": {"Vzz_1e21_V_per_m2": 12.6, "asymmetry": 0.0, "isotope": "17O", "quadrupole_coupling_size_MHz": 7.77, "highest_NQR_line_MHz": 2.33}, "O4": {"Vzz_1e21_V_per_m2": 11.0, "asymmetry": 0.04, "isotope": "17O", "quadrupole_coupling_size_MHz": 6.83, "highest_NQR_line_MHz": 2.05}, "O5": {"Vzz_1e21_V_per_m2": 11.4, "asymmetry": 0.03, "isotope": "17O", "quadrupole_coupling_size_MHz": 7.03, "highest_NQR_line_MHz": 2.11}, "O6": {"Vzz_1e21_V_per_m2": 13.5, "asymmetry": 0.02, "isotope": "17O", "quadrupole_coupling_size_MHz": 8.36, "highest_NQR_line_MHz": 2.51}, "O7": {"Vzz_1e21_V_per_m2": 11.8, "asymmetry": 0.06, "isotope": "17O", "quadrupole_coupling_size_MHz": 7.3, "highest_NQR_line_MHz": 2.19}, "O8": {"Vzz_1e21_V_per_m2": 10.8, "asymmetry": 0.06, "isotope": "17O", "quadrupole_coupling_size_MHz": 6.68, "highest_NQR_line_MHz": 2.0}, "O9": {"Vzz_1e21_V_per_m2": 10.9, "asymmetry": 0.1, "isotope": "17O", "quadrupole_coupling_size_MHz": 6.74, "highest_NQR_line_MHz": 2.02}, "O10": {"Vzz_1e21_V_per_m2": 11.5, "asymmetry": 0.04, "isotope": "17O", "quadrupole_coupling_size_MHz": 7.09, "highest_NQR_line_MHz": 2.13}, "O11": {"Vzz_1e21_V_per_m2": 9.69, "asymmetry": 0.06, "isotope": "17O", "quadrupole_coupling_size_MHz": 6.0, "highest_NQR_line_MHz": 1.8}, "O12": {"Vzz_1e21_V_per_m2": 11.7, "asymmetry": 0.02, "isotope": "17O", "quadrupole_coupling_size_MHz": 7.26, "highest_NQR_line_MHz": 2.18}, "O13": {"Vzz_1e21_V_per_m2": 13.3, "asymmetry": 0.03, "isotope": "17O", "quadrupole_coupling_size_MHz": 8.22, "highest_NQR_line_MHz": 2.47}, "O14": {"Vzz_1e21_V_per_m2": 11.8, "asymmetry": 0.07, "isotope": "17O", "quadrupole_coupling_size_MHz": 7.32, "highest_NQR_line_MHz": 2.19}, "O15": {"Vzz_1e21_V_per_m2": 10.9, "asymmetry": 0.1, "isotope": "17O", "quadrupole_coupling_size_MHz": 6.73, "highest_NQR_line_MHz": 2.02}, "O16": {"Vzz_1e21_V_per_m2": 10.7, "asymmetry": 0.03, "isotope": "17O", "quadrupole_coupling_size_MHz": 6.64, "highest_NQR_line_MHz": 1.99}, "O17": {"Vzz_1e21_V_per_m2": 9.86, "asymmetry": 0.19, "isotope": "17O", "quadrupole_coupling_size_MHz": 6.11, "highest_NQR_line_MHz": 1.82}, "O18": {"Vzz_1e21_V_per_m2": 11.6, "asymmetry": 0.19, "isotope": "17O", "quadrupole_coupling_size_MHz": 7.21, "highest_NQR_line_MHz": 2.15}, "O19": {"Vzz_1e21_V_per_m2": 12.2, "asymmetry": 0.05, "isotope": "17O", "quadrupole_coupling_size_MHz": 7.53, "highest_NQR_line_MHz": 2.26}, "O20": {"Vzz_1e21_V_per_m2": 9.43, "asymmetry": 0.19, "isotope": "17O", "quadrupole_coupling_size_MHz": 5.84, "highest_NQR_line_MHz": 1.74}, "O21": {"Vzz_1e21_V_per_m2": 12.7, "asymmetry": 0.01, "isotope": "17O", "quadrupole_coupling_size_MHz": 7.87, "highest_NQR_line_MHz": 2.36}}}, "ground_state": {"method": "r²SCAN", "program": "dft", "energy_above_hull_meV_per_atom": 4, "magnetic_order": "none"}, "notes_on_the_results": {"notes": ["By Löwdin's projections, Bi2's p orbital along the axis of Vzz holds 0.57 electrons, and the two across it 0.57 each on average; Bi3's p orbital along the axis of Vzz holds 0.57 electrons, and the two across it 0.57 each on average; Bi5's p orbital along the axis of Vzz holds 0.57 electrons, and the two across it 0.57 each on average. These counts move charge from anions to cations, so they compare only between sites with like neighbours, and to about 0.03 electron. In our tests an imbalance of under 0.2 electron followed the gradient poorly.", "At Ba1, Ba2, Ba3, Ba4, Ba5, Ba6, Ba7, Ba8, O1, O2, O3, O4, O5, O6, O7, O8, O9, O10, O11, O12, O13, O14, O15, O16, O17, O18, O19, O20 and O21, a coarser mesh of k-points may change the gradient by up to a quarter, or by 0.04 × 10²¹ V/m² where it is small.", "Where the asymmetry is near 1, Vzz's sign and axis say little.", "The remaining notes are on the crystal's structure and ground state.", "The crystal's relaxation moved far from the starting structure.", "The ground state's Fermi level lies about 0.3 eV below a gap of about 0.6 eV, with 2 holes between them for every 70 atoms.", "By the formula's charges, its Bi has a partly filled s shell, so in the real crystal those ions may split into two valences and open a gap. In our tests BaBiO₃, SrBiO₃ and BiO₂ were metals with one Bi site, but had gaps in lower forms with two."]}, "run_times": {"this_property": ["r²SCAN single point with electric field gradients, 2 runs (70 atoms, 800 eV cutoff): 3.2 min (60 k-points) and 10 min (96 k-points) on 32 vCPUs (AMD EPYC).", "r²SCAN single point (70 atoms, 90 k-points): 5.7 min on 16 vCPUs (AMD EPYC).", "Together these used 8.6 vCPU-hours."]}}